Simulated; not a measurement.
{"material": "amorphous SiO₂/largely crystalline HfO₂ with an oxide layer of 75% Gd and 25% Li", "family": "dipole layers between amorphous silica and largely crystalline hafnia", "design": {"dopant": "Gd", "codopant": "Li", "share": 25}, "added_cations_1e14_per_cm2": {"Gd": 5.44, "Li": 1.81}, "method": "Learned potentials made this structure. NEP89 quenched the two films, and PET-MAD relaxed them, and then, with every mass set to 25 u, melted the middle of the stack at 5000 K, held it at 3200 K for 4.5 ps, cooled it to 1400 K in 9 ps and then to 100 K, and relaxed it. r²SCAN in VASP at 420 eV (PAW, Γ point, dipole correction) then relaxed it for up to 12 steps, towards 0.12 eV/Å. Atoms tagged 0 stayed where the potentials put them, and those tagged 2 moved as one body. A threshold shift is the vacuum step of a blank, which is the same stack with a layer of HfO₂, less this stack's. The learned potential is poor for open 4f shells, so it melted Y in place of Gd, and only the DFT relaxation tells the two apart. There Gd is trivalent, with its 4f electrons held in the core, so their levels are left out of the gap. Our DFT code has no PAW file of Eu, Gd or Yb with 4f in the core, so VASP calculated these cells. The undoped ones are our DFT code's.", "check_against_measurements": "This method missed its check: for six elements, differences between mean shifts were 0.32 V off, where 0.25 was allowed and predicting no change gives 0.44. That supports a large change's direction, and not its size. The other quantities are unchecked. Measured with Gd alone, in other stacks: about −0.35 V from a cap of unknown dose, though +0.11 V without the gate's silicon overlayer (Caraveo-Frescas et al., Applied Physics Letters, 2012). No measured shift was compared for Li.", "limits": "There is no silicon channel, gate metal or fixed charge, and the layer was put at the interface by hand. The potentials have no explicit long-range electrostatics. PET-MAD's energies favour large dipoles more than r²SCAN's do, so it probably exaggerates differences between layers. The slab's free faces can set its gap. The melt's height is fixed by an assumed volume for each oxide, which the added thickness mostly repeats.", "note": "This is one small glass. Its step scatters from glass to glass by 0.6 to 1.2 V, depending on the layer, so only the mean of many is a prediction. A state's shares are of its weight inside VASP's PAW spheres, and another division would give other shares.", "zero_of_the_shifts": "The blank only adds HfO₂ to HfO₂, which should shift nothing, yet its vacuum step lies 0.26 ± 0.05 V from that of the stack with no layer, for an unknown cause. So the zero of these shifts is unsure by about that much, and those from the blank were mostly more negative than the measured ones.", "threshold_shift_of_all_cells_V": {"mean": -0.629, "standard_error": 0.085, "cells": 126, "mean_from_the_stack_with_no_layer": -0.366}, "r2SCAN": {"vacuum_step_hafnia_less_silica_eV": -1.358, "slab_gap_eV": 4.076, "highest_filled_state_shares": {"Si": 0.0, "O": 0.89, "Hf": 0.06, "Gd": 0.04, "Li": 0.0}, "lowest_empty_state_shares": {"Si": 0.0, "O": 0.15, "Hf": 0.85, "Gd": 0.0, "Li": 0.0}, "threshold_shift_V": -0.047, "largest_force_left_eV_per_angstrom": 0.314, "dopants": {"Gd": {"effective_coordination_number": 5.09, "oxygen_bond_angstrom": 2.278, "share_of_its_oxygens_on_Si": 0.46, "share_of_its_oxygens_on_Hf": 0.54}, "Li": {"effective_coordination_number": 3.19, "oxygen_bond_angstrom": 1.982, "share_of_its_oxygens_on_Si": 0.86, "share_of_its_oxygens_on_Hf": 0.14}}, "Si_O_Si_bridges": 42, "oxygens_on_one_Si": 12, "O_O_bonds": 0}, "structure_from_the_learned_potentials": {"cell_angstrom": [10.5, 10.5, 29.0], "elements": "Si O Si O O Si Si O Si O O O O Si O Si O O O O Si O Si O O Si Si Si O O O O Si O O Si O O O Si O O O Si O Si O O O O O O O Si Si O O O O O O O Si Si Si O Si O O Si O O O Hf O O O Hf Hf O Hf O O O O O O O O O O Hf O O O Hf O O O Hf O O O O O Hf O O O Hf O Hf O Hf Hf O Hf O O O O O Hf Hf O Hf Hf O O O Hf O Hf Hf O O Hf O O O Hf O Hf Hf O Gd O Li Gd Li Gd O Gd Gd O O O O O O Gd O", "tags": "000011000110111111111010000111101010110101001101010011001110000000001100122111212212122122211111112122112221221221221211122211112212211221222111111111111111111111", "positions_angstrom": [[4.75, 7.036, 8.76], [2.42, 5.132, 6.014], [0.911, 1.338, 6.279], [9.968, 1.146, 5.51], [8.51, 2.91, 10.978], [7.325, 5.634, 9.439], [4.015, 5.354, 6.392], [6.361, 6.863, 8.97], [9.177, 10.267, 5.943], [10.061, 8.004, 9.734], [8.093, 0.592, 12.298], [8.077, 5.046, 8.113], [2.288, 3.705, 13.253], [3.444, 0.72, 10.662], [6.372, 4.587, 10.236], [0.503, 0.628, 11.096], [2.53, 4.322, 10.716], [8.189, 8.525, 11.479], [4.431, 0.928, 9.405], [2.105, 8.67, 9.679], [1.504, 4.653, 9.507], [4.184, 5.686, 8.001], [3.128, 8.322, 10.92], [8.884, 2.545, 8.225], [4.571, 6.675, 5.604], [6.017, 2.934, 6.367], [1.333, 4.062, 6.608], [7.48, 1.697, 11.366], [6.627, 6.214, 17.895], [10.194, 7.131, 12.294], [1.876, 0.73, 10.256], [9.097, 10.41, 7.583], [1.849, 2.506, 16.446], [2.568, 8.235, 5.623], [3.567, 1.955, 11.699], [8.727, 3.839, 7.251], [0.381, 10.082, 12.277], [7.025, 1.009, 9.894], [7.56, 3.459, 6.162], [9.234, 7.401, 11.033], [10.188, 4.301, 6.614], [6.219, 2.526, 11.914], [1.618, 2.688, 5.773], [0.97, 7.788, 8.976], [1.432, 6.23, 9.187], [9.931, 3.477, 11.418], [4.386, 8.223, 7.7], [0.338, 2.117, 11.783], [6.209, 0.022, 7.618], [9.797, 0.567, 9.966], [0.701, 8.116, 7.441], [10.209, 9.089, 5.422], [0.068, 4.217, 10.13], [3.247, 3.509, 11.99], [6.171, 10.5, 5.988], [0.667, 1.459, 7.878], [8.476, 6.084, 10.466], [4.567, 4.411, 12.192], [4.205, 7.325, 10.231], [5.818, 1.536, 5.527], [7.659, 10.104, 5.413], [1.819, 3.884, 8.129], [4.148, 8.184, 6.077], [5.887, 1.155, 8.728], [1.2, 8.951, 6.137], [4.926, 4.071, 5.974], [9.696, 1.158, 8.469], [5.078, 9.391, 5.487], [10.07, 4.214, 12.832], [6.114, 4.152, 11.791], [1.77, 10.483, 6.148], [5.759, 2.565, 7.937], [4.124, 4.364, 19.504], [4.224, 2.63, 23.163], [0.224, 9.634, 21.575], [4.433, 1.014, 18.943], [1.407, 9.465, 17.761], [5.366, 9.582, 19.388], [6.89, 7.88, 22.06], [8.229, 7.32, 14.584], [4.227, 6.129, 23.162], [3.081, 0.881, 23.585], [6.348, 2.865, 17.839], [5.523, 7.879, 23.532], [4.233, 9.324, 17.603], [0.226, 6.132, 21.574], [5.475, 9.633, 21.576], [9.464, 7.996, 19.685], [0.271, 4.38, 23.529], [8.0, 2.63, 21.771], [8.003, 6.131, 21.769], [2.826, 7.951, 18.183], [6.636, 7.811, 19.964], [7.026, 9.532, 18.21], [0.944, 4.404, 19.865], [5.25, 2.794, 19.536], [8.931, 2.85, 18.502], [9.592, 0.317, 18.165], [8.331, 4.381, 23.582], [0.267, 6.271, 19.382], [5.472, 2.632, 21.576], [3.083, 7.881, 23.584], [9.505, 0.657, 14.944], [1.212, 6.625, 17.646], [0.221, 2.629, 21.572], [9.476, 2.629, 23.159], [3.08, 4.381, 23.587], [9.177, 5.844, 18.249], [5.522, 4.379, 23.532], [9.479, 9.63, 23.163], [4.142, 7.905, 19.734], [9.475, 6.129, 23.16], [0.274, 0.882, 23.532], [7.046, 5.734, 14.603], [1.639, 4.381, 22.059], [2.753, 9.631, 21.772], [7.981, 7.748, 18.352], [5.475, 6.13, 21.575], [6.788, 0.964, 19.887], [0.303, 8.715, 14.823], [6.72, 4.439, 19.894], [8.333, 0.882, 23.587], [4.226, 9.631, 23.161], [6.889, 0.881, 22.061], [8.112, 4.699, 15.935], [0.235, 9.618, 19.414], [7.706, 4.422, 17.889], [6.501, 0.777, 16.416], [2.75, 2.631, 21.774], [2.753, 6.13, 21.772], [0.224, 2.579, 19.399], [5.523, 0.882, 23.534], [1.639, 0.88, 22.057], [5.167, 6.091, 19.38], [1.516, 2.366, 17.991], [8.001, 9.631, 21.778], [1.641, 7.88, 22.058], [1.11, 0.843, 20.03], [8.332, 7.878, 23.586], [0.273, 7.882, 23.53], [6.888, 4.38, 22.058], [5.173, 5.721, 15.054], [7.624, 1.044, 17.999], [0.039, 10.056, 16.243], [9.328, 8.445, 16.973], [4.461, 0.878, 16.762], [2.483, 7.609, 12.178], [8.143, 9.858, 10.255], [10.208, 6.735, 15.818], [1.372, 8.761, 13.203], [1.358, 5.79, 12.785], [1.619, 6.19, 14.818], [3.302, 5.184, 15.862], [0.226, 2.337, 14.103], [3.43, 2.89, 16.29], [3.879, 6.32, 17.685], [1.516, 7.922, 19.902], [1.588, 1.063, 15.671], [7.073, 4.907, 12.82], [0.901, 3.595, 15.73], [8.964, 9.312, 13.397], [3.765, 9.777, 11.335]]}, "structure_after_r2SCAN": {"cell_angstrom": [10.5, 10.5, 29.0], "elements": "Si O Si O O Si Si O Si O O O O Si O Si O O O O Si O Si O O Si Si Si O O O O Si O O Si O O O Si O O O Si O Si O O O O O O O Si Si O O O O O O O Si Si Si O Si O O Si O O O Hf O O O Hf Hf O Hf O O O O O O O O O O Hf O O O Hf O O O Hf O O O O O Hf O O O Hf O Hf O Hf Hf O Hf O O O O O Hf Hf O Hf Hf O O O Hf O Hf Hf O O Hf O O O Hf O Hf Hf O Gd O Li Gd Li Gd O Gd Gd O O O O O O Gd O", "tags": "000011000110111111111010000111101010110101001101010011001110000000001100122111212212122122211111112122112221221221221211122211112212211221222111111111111111111111", "positions_angstrom": [[4.75, 7.036, 8.76], [2.42, 5.132, 6.014], [0.911, 1.338, 6.279], [9.968, 1.146, 5.51], [8.485, 3.062, 10.839], [7.346, 5.665, 9.458], [4.015, 5.354, 6.392], [6.361, 6.863, 8.97], [9.177, 10.267, 5.943], [10.079, 7.969, 9.758], [8.09, 0.77, 12.226], [8.077, 5.046, 8.113], [2.234, 3.751, 13.162], [3.46, 0.761, 10.664], [6.367, 4.696, 10.336], [0.53, 0.756, 11.062], [2.591, 4.317, 10.622], [8.242, 8.65, 11.539], [4.438, 0.883, 9.392], [2.069, 8.704, 9.72], [1.556, 4.715, 9.468], [4.184, 5.686, 8.001], [3.104, 8.348, 10.951], [8.884, 2.545, 8.225], [4.571, 6.675, 5.604], [6.017, 2.934, 6.367], [1.333, 4.062, 6.608], [7.46, 1.902, 11.34], [6.504, 7.341, 18.079], [10.204, 7.215, 12.358], [1.904, 0.819, 10.234], [9.097, 10.41, 7.583], [1.488, 3.584, 16.348], [2.568, 8.235, 5.623], [3.645, 2.028, 11.666], [8.727, 3.839, 7.251], [0.476, 10.304, 12.335], [6.976, 1.134, 9.931], [7.56, 3.459, 6.162], [9.239, 7.481, 11.091], [10.188, 4.301, 6.614], [6.309, 2.737, 12.069], [1.618, 2.688, 5.773], [0.97, 7.788, 8.976], [1.542, 6.278, 9.116], [9.904, 3.647, 11.261], [4.386, 8.223, 7.7], [0.312, 2.289, 11.612], [6.209, 0.022, 7.618], [9.804, 0.576, 9.97], [0.701, 8.116, 7.441], [10.209, 9.089, 5.422], [0.065, 4.381, 10.002], [3.246, 3.583, 11.936], [6.171, 10.5, 5.988], [0.667, 1.459, 7.878], [8.456, 6.169, 10.512], [4.528, 4.513, 12.253], [4.196, 7.374, 10.228], [5.818, 1.536, 5.527], [7.659, 10.104, 5.413], [1.819, 3.884, 8.129], [4.148, 8.184, 6.077], [5.887, 1.155, 8.728], [1.2, 8.951, 6.137], [4.926, 4.071, 5.974], [9.696, 1.158, 8.469], [5.078, 9.391, 5.487], [10.003, 4.39, 12.668], [6.098, 4.353, 11.911], [1.77, 10.483, 6.148], [5.759, 2.565, 7.937], [3.968, 5.571, 19.482], [3.985, 3.873, 23.296], [-0.015, 10.876, 21.708], [4.22, 2.239, 19.037], [1.173, 10.538, 17.903], [5.163, 10.798, 19.531], [6.651, 9.122, 22.194], [8.307, 7.799, 14.579], [3.988, 7.371, 23.295], [2.842, 2.123, 23.718], [6.164, 4.04, 18.005], [5.284, 9.121, 23.666], [4.024, 10.527, 17.78], [-0.013, 7.375, 21.708], [5.235, 10.875, 21.71], [9.292, 9.208, 19.72], [0.032, 5.622, 23.663], [7.761, 3.872, 21.905], [7.763, 7.373, 21.903], [2.654, 9.141, 18.38], [6.427, 9.008, 20.102], [6.814, 10.69, 18.36], [0.816, 5.638, 20.048], [5.059, 3.982, 19.662], [8.701, 3.931, 18.808], [9.347, 1.307, 18.191], [8.091, 5.623, 23.716], [0.093, 7.488, 19.56], [5.232, 3.874, 21.709], [2.843, 9.124, 23.717], [9.402, 1.147, 14.829], [1.112, 7.745, 17.874], [-0.018, 3.872, 21.705], [9.237, 3.872, 23.293], [2.841, 5.623, 23.721], [9.059, 6.907, 18.448], [5.283, 5.622, 23.666], [9.239, 10.872, 23.296], [3.944, 9.13, 19.924], [9.236, 7.372, 23.293], [0.035, 2.124, 23.665], [7.091, 6.263, 14.632], [1.4, 5.623, 22.192], [2.513, 10.874, 21.906], [7.774, 8.916, 18.461], [5.235, 7.372, 21.708], [6.551, 2.141, 20.028], [0.344, 9.351, 15.062], [6.501, 5.641, 20.07], [8.093, 2.125, 23.72], [3.987, 10.873, 23.295], [6.65, 2.123, 22.195], [8.044, 5.541, 16.209], [0.045, 10.849, 19.536], [7.55, 5.534, 18.127], [6.327, 1.96, 16.581], [2.51, 3.874, 21.907], [2.514, 7.372, 21.906], [0.062, 3.854, 19.517], [5.283, 2.124, 23.667], [1.4, 2.122, 22.191], [5.022, 7.318, 19.538], [0.944, 3.858, 17.823], [7.762, 10.873, 21.912], [1.402, 9.123, 22.192], [0.913, 2.113, 20.09], [8.093, 9.12, 23.72], [0.034, 9.124, 23.664], [6.649, 5.623, 22.192], [5.287, 6.508, 15.191], [7.445, 2.179, 18.145], [-0.182, 10.79, 16.315], [9.03, 9.324, 16.944], [4.23, 2.027, 16.814], [2.48, 7.639, 12.234], [8.082, 10.052, 10.451], [10.141, 7.424, 16.065], [1.493, 8.939, 13.4], [1.272, 5.915, 13.154], [1.656, 6.889, 15.055], [3.424, 6.253, 16.19], [0.28, 2.621, 13.92], [3.086, 3.978, 16.34], [3.839, 7.646, 17.832], [1.31, 9.16, 20.072], [1.356, 1.989, 15.914], [6.955, 5.199, 12.968], [0.624, 4.385, 15.239], [9.029, 9.642, 13.419], [3.73, 9.82, 11.375]]}, "run_times": ["melt and quench of 2 cells with the learned potential PET-MAD, 64 runs (162 atoms): 2,185 to 7,418 s each on 4 vCPUs (AMD EPYC, Intel Xeon).", "r²SCAN relaxation in VASP, 126 runs (162 atoms): 1,263 to 5,955 s each on 16 vCPUs (AMD EPYC, Intel Xeon).", "HSE06 single point in VASP, 4 runs (162 atoms): 1,555 to 2,656 s each on 16 vCPUs (AMD EPYC)."]}